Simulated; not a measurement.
{"formula": "Mg2AgGa9", "space_group": "P4/mmm", "property": "optical response and colour of a metal", "method": {"name": "r²SCAN", "program": "dft", "known_error": "In our tests on 21 metals, its reflectance near 633 nm missed the measured one by 4 percentage points in the median, but by 19 to 28 in copper, TiN and AuAl₂, and in an earlier test by 38 in VN."}, "notes": ["The spectrum is that of independent particles, without local fields or spin–orbit coupling. The free electrons' damping isn't calculated, but taken as 0.1 eV. The transitions between bands are smeared by 0.1 eV, and their lifetimes, which would smooth peaks and dips, are left out.", "A reflectance is a flat surface's at normal incidence, and the colour is that of its mirror reflection in daylight. They and ε are means over polarisations. The film is free-standing and has that mean ε, and the sunlight is AM1.5G. The sphere is far smaller than the wavelength, and a value for a range is a mean over photon energy.", "The lowest plasmon is taken as the first energy at which ε₁ rises through zero with an ε₂ under 2, or under 5 if that zero is sharp. The strongest peak of energy loss can lie far higher. Over 8 eV ε₁ often grazes zero, so the plasmon can be many eV wide, and another zero could have counted. Its energy hasn't been tested against measurement."], "values": {"unscreened_plasma_energy_of_free_electrons_eV": 8.49, "least_unscreened_plasma_energy_over_polarisations_eV": 7.76, "polarisation_of_plasmon_and_onset": "across c", "lowest_plasmon_eV": 13.64, "interband_onset_eV": null, "reflectance_percent": {"450 nm": 85, "550 nm": 85, "633 nm": 89, "650 nm": 89}, "permittivity_at_633_nm": {"ε1": -43, "ε2": 19}, "interband_ε2": {"0.5 eV": 163, "0.75 eV": 143, "1 eV": 123, "1.25 eV": 67, "1.5 eV": 37, "2 eV": 17, "3 eV": 8.4, "5 eV": 2.1}, "plasmonic_quality_−ε1/ε2_at_633_nm": 2.3, "colour_CIELAB": {"L*": 94, "a*": 2, "b*": 1, "C*": 2}, "sunlight_absorbed_by_an_opaque_piece_percent": 12, "daylight_through_a_10_nm_film_percent": 12, "width_of_hyperbolic_range_eV": 0.0, "absorption_of_a_small_sphere_in_water_um2_per_um3": {"400 to 700 nm": 4.4, "700 to 1350 nm": 0.85}, "mean_interband_ε2_from_800_to_2500_nm": 104}, "structure": {"cell": {"a": 4.118, "c": 12.554}, "sites": [["Mg", "2g", 0, 0, 0.3329], ["Ag", "1a", 0, 0, 0], ["Ga", "1c", 0.5, 0.5, 0], ["Ga", "2e", 0, 0.5, 0.5], ["Ga", "2h", 0.5, 0.5, 0.3343], ["Ga", "4i", 0, 0.5, 0.1634]], "relaxed_in": "r²SCAN", "starting_structure": "a calculated one from the Alexandria database"}, "ground_state": {"method": "r²SCAN", "program": "dft", "energy_above_hull_meV_per_atom": 99, "magnetic_order": "none"}, "notes_on_the_results": {"notes": ["The free electrons' plasma energy is 8.49 eV (8.8 across c and 7.8 along c). The plasmon is given for light polarised across c, where the crystal conducts best. With the transitions between bands, the lowest plasmon lies at 13.64 eV, where that polarisation's ε₁ rises through zero and ε₂, with the free electrons' part, is 0.15.", "For light polarised across c, the ε₂ of the transitions between bands is already over 1 at 0.3 eV, the lowest energy that is looked at, so no onset is given. A clear window, in which it stays under 1 just above the plasmon, is looked for only where the plasmon lies under 5 eV.", "The absorption of a small sphere of it in water has no strong, clear peak between 0.5 and 5 eV, but rises to 58 μm² per μm³ by 5 eV. The sphere's plasmon needs ε₁ near −3.5 and a small ε₂."]}, "run_times": {"this_property": ["r²SCAN single point with independent-particle optics (12 atoms, 288 k-points, 145 bands, k·p interpolation between the k-points): 2.4 min on 4 vCPUs (AMD EPYC)."]}}